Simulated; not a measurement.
{"formula": "CoFe2O4", "space_group": "Imma", "property": "relaxed structure and ground state", "method": {"name": "PBEsol", "program": "dft", "in_general": "The crystal is relaxed with density functional theory in a plane-wave PAW code, using PBEsol, a GGA functional, with spin. DFT starts from a learned potential's guess (PET-MAD or PET-OMat) where that lies near the starting structure, and from the starting structure too where the guess goes far. A few collinear magnetic orders are tried wherever a moment survives, and the relaxation keeps the starting symmetry unless such an order lowers it. All this is at 0 K, for perfectly ordered crystals, without zero-point energy, spin–orbit coupling, a Hubbard U or long-range dispersion forces.", "caveats": ["The ground state's runs didn't search the filling of the open d or f shell, so a state of lower energy, perhaps with a gap, may have been missed.", "The real crystal is a cubic spinel that is mostly inverse, with Co and Fe mixed on the octahedral sites. This is an ordered model of the wholly inverse one, in Imma, whose a and b axes lie at 45° to the cube's."]}, "values": {"volume_Å3_per_atom": 9.88, "density_g_per_cm3": 5.63, "formation_energy_eV_per_atom": -1.175, "band_gap_eV": 0.0, "magnetic_order": "ferrimagnetic", "net_spin_moment_μB_per_formula_unit": 2.99, "largest_atomic_spin_moment_μB": 3.37}, "structure": {"cell": {"a": 5.847, "b": 5.755, "c": 8.224}, "sites": [["Co", "4a", 0, 0, 0], ["Fe", "4c", 0.25, 0.25, 0.25], ["Fe", "4e", 0, 0.25, 0.6224], ["O", "8h", 0, 0.01, 0.2474], ["O", "8i", 0.2408, 0.25, 0.0046]], "relaxed_in": "PBEsol", "starting_structure": "a guess, made by putting its elements into the structure of NiFe2O4 from the Materials Project", "before_relaxation": {"space_group": "Imma", "cell": {"a": 5.936, "b": 5.939, "c": 8.341}, "sites": [["Co", "4a", 0, 0, 0], ["Fe", "4c", 0.25, 0.25, 0.25], ["Fe", "4e", 0, 0.25, 0.6225], ["O", "8h", 0, 0.0135, 0.2477], ["O", "8i", 0.2404, 0.25, 0.0084]]}}, "notes_on_the_results": {"notes": ["Relaxed CoFe₂O₄: space group Imma, 14 atoms in the primitive cell, 9.88 Å³ per atom, 5.63 g/cm³", "Neighbours: Co has 6 O (4 at 2.01 and 2 at 2.04 Å) [CoO₆ octahedron]. Fe1 has 6 O (4 at 2.01 and 2 at 2.02 Å) [FeO₆ octahedron, angles 87 to 93°]. Fe2 has 4 O at 1.84 Å [FeO₄ tetrahedron]. O1 has 3 Fe (1 at 1.84 and 2 at 2.01 Å) and 1 Co at 2.04 Å. O2 has 2 Fe at 1.84 and 2.02 Å and 2 Co at 2.01 Å. The shortest Co–Co distance is 2.88 Å, Co–Fe 2.90 Å and Fe–Fe 2.92 Å.", "Formation energy: −1.175 eV per atom, from ferromagnetic hcp Co (space group P6_3/mmc), hcp Fe (space group P6_3/mmc, antiferromagnetic in PBEsol, unlike the real metal; PBEsol puts this form 37 meV per atom lower than bcc Fe) and O₂ molecules.", "Magnetism: ferrimagnetic, with a net moment of 2.99 μB per formula unit (μ₀M = 0.503 T). Spins are parallel out to 2.92 Å, and opposed in all of the Fe1–Fe2 pairs at 3.39 Å and in all of the Co–Fe2 pairs at 3.41 Å. The moments within atomic spheres, whose radii are about 0.4 of each atom's shortest bond and so grow with it, are Co 2.30, Fe1 3.37, Fe2 −2.98, O1 0.08, O2 0.09 μB.", "This is the lowest state found from 26 collinear starts. On one structure close to the final one, rougher runs with fewer k-points give the states these energies in meV per Co or Fe atom, by the share of pairs that are opposed: this order (none of Co–Co at 2.88 Å, none of Co–Fe1 at 2.90 Å and all of Fe1–Fe2 at 3.39 Å), −286; all of Co–Co at 2.88 Å, half of Co–Fe1 at 2.90 Å and half of Fe1–Fe2 at 3.39 Å (0.9 μB on Co), −68; Co opposed to Fe (none of Co–Co at 2.88 Å, all of Co–Fe1 at 2.90 Å and none of Fe1–Fe2 at 3.39 Å) (1.5 to 2.9 μB on Fe), −40; parallel on Fe1 and Fe2 with Co opposed (0.3 μB on Co and 1.4 to 2.9 μB on Fe), 0. With each relaxed and with the full k-points, this state lies 44 meV per Co or Fe atom below parallel spins. The list leaves out further states, from −25 up.", "Band gap (PBEsol): none, so it is a metal. The density of states at the Fermi level, averaged over about 0.1 eV, is 0.43 per eV per atom. Its spin polarisation is 86%, in favour of the minority spin. It is on the verge of being a half-metal, and isn't counted as one: the majority spin has a gap of 0.55 eV, with the Fermi level within 0.05 eV of its lower edge."]}, "run_times": {"this_calculation": ["The learned potential PET-OMat, first guess at the structure, which DFT may not use (14 atoms): 10 s on 4 vCPUs (Intel Xeon).", "PBEsol single point, 21 runs: from 8 s (14 atoms, 4×4×4 k-mesh, spin-polarised) to 53 s (28 atoms, 72 k-points, spin-polarised, light settings) on 4 vCPUs, summing to 6.9 min.", "PBEsol single point, 9 runs (spin-polarised): from 7 s (14 atoms, 9×9×9 k-mesh) to 29 s (56 atoms, 36 k-points, light settings) on 16 vCPUs, summing to 2.5 min.", "PBEsol relaxation, 9 runs (spin-polarised): from 5 s (14 atoms, 300 k-points, 2 steps) to 62 s (56 atoms, 80 k-points, 5 steps) on 16 vCPUs, summing to 4.0 min.", "PBEsol single point, with its SCF unconverged (14 atoms, 5×5×5 k-mesh, spin-polarised, light settings): 5.9 min on 4 vCPUs (Intel Xeon).", "PBEsol single point (14 atoms, 5×5×5 k-mesh, spin-polarised, light settings): 80 s on 16 vCPUs (AMD EPYC).", "PBEsol single point, 5 runs (14 atoms, spin-polarised): from 14 s (5×5×5 k-mesh, light settings) to 4.8 min (128 k-points, light settings) on 4 vCPUs, summing to 10 min.", "PBEsol single point with band energies, 2 runs (14 atoms, 9×9×9 k-mesh, spin-polarised): 7 s (bands at 4 k-points) and 14 s (bands at 244 k-points) on 16 vCPUs (AMD EPYC).", "Together these used 3.7 vCPU-hours."]}}